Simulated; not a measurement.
{"material": "amorphous Al₀.₈Ca₀.₂O₁.₄ on monolayer WSe₂", "family": "amorphous insulators on monolayer channels", "design": {"channel": "WSe2", "host": "Al", "guest": "Ca", "share": 0.2, "nitrogen": 0}, "what": "one periodic stack of amorphous Al₀.₈Ca₀.₂O₁.₄ and monolayer WSe₂, with two interfaces", "formula": "Al48Ca12W12H8O88Se24", "method": "A stack is periodic, with one perfect trigonal prismatic sheet of 12 formula units between the two faces of a film of the insulator. The film was melted and quenched alone by the learned potential PET-MAD, with every mass set to 25 u, and four hydrogens on each face, which extra anions balance (two H₂O in an oxide). Restraints kept it within 21 Å, the anions apart, and each hydrogen on an anion near its face. That potential, with D3's dispersion, laid the sheet on the film and set the stack's height. Then r²SCAN+rVV10 relaxed its atoms for up to about eight steps at Γ, and r²SCAN at one other k-point lined up the sheet and the film's middle by the potentials at their atoms. The insulator's edges are medians over 6 cells of the glass alone, which PET-MAD quenched and r²SCAN relaxed. They are from PBE0 with 1/ε∞ of exact exchange, in one snapshot of PET-MAD's zero-point and 300 K vibrations. The sheet is cut from the 2H crystal, as r²SCAN+rVV10 relaxes that. Its edges are the free sheet's in HSE06, each moved as spin–orbit coupling moves r²SCAN's. The code is our DFT code, but for the crystal, the spin–orbit shifts and the glass's ε∞, which are VASP's.", "check_against_measurements": {"summary": "This method failed its check, against 20 barriers for holes by photoemission on MoS₂ and WS₂ of one or more layers. A change of insulator was 1.31 eV off (root mean square), where 0.5 was allowed and predicting no change gives 1.28. The values were 1.0 eV off, and the worst, one each of TiO₂ and ZnO, 2.5 eV. Three changes of channel on silica were 0.95 eV off, against 0.57. Six conduction edges by internal photoemission were from 0.4 eV too low to 1.4 eV too high. These figures are from before hydrogen was tethered to the anions in the melt. The channel's gap, which the barrier for electrons subtracts, is unchecked, as are the density, the permittivity and the bonds.", "properties": {}}, "caveats": ["The barriers rest on the dipoles of the film's faces, which the potential and the assumed amount of hydrogen set, and the standard errors leave that out. The potential feels no long-range field, and nothing keeps a film unpolarised. So a stack's barriers are for the film's middle, between faces whose own can differ by 2 eV. An insulator that is grown on a sheet may meet it quite differently, and its screening of the sheet's gap isn't included.", "A stack has a gap if r²SCAN gives it over 0.3 eV at its one k-point. The others are averaged in, and the mean is unsound if they are the majority.", "By our own rule, a cell is partly crystallised if its cations' strongest Bragg peak is over half a perfect crystal's. Glassy ones have 0.15 to 0.4 of it, and some lie between.", "The hybrid's gaps of these glasses can miss those of real films by about 2 eV either way. Silica's is 9.9 eV against a measured 8.9 (Afanas'ev and Stesmans, 2000).", "The quick quench leaves defects in some films, such as molecules of water, or silicon with under four anions."], "this_stack": {"electron_barrier_ev": 1.573, "hole_barrier_ev": 3.65, "r2scan_gap_at_one_k_point_ev": 2.254}, "mean_of_all_stacks": {"electron_barrier_ev": 1.99, "hole_barrier_ev": 3.234, "percent_with_a_gap": 100.0}, "partly_crystallised": false, "strongest_bragg_peak_of_the_cations": 0.191, "closest_pair_across_without_hydrogen": {"atoms": "Se–O", "angstrom": 2.87}, "hydrogens_on_no_anion": 0, "oxygens_with_two_or_more_hydrogens": 0, "quench_ps": 15.0, "structure_from_learned_potential": {"lattice_angstrom": [[11.424, 0.0, 0.0], [-5.712, 9.894, 0.0], [0.0, 0.0, 26.596]], "sites_fractional": [["W", 0.1739, 0.6673, 0.0672], ["Se", 0.8385, 0.332, 0.0049], ["Se", 0.8407, 0.3339, 0.1308], ["W", 0.3431, 0.0023, 0.0685], ["Se", 0.0054, 0.6658, 0.0053], ["Se", 0.0061, 0.6655, 0.1289], ["W", 0.1734, 0.1695, 0.0677], ["Se", 0.8397, 0.8329, 0.0049], ["Se", 0.8408, 0.834, 0.1302], ["W", 0.3408, 0.5002, 0.0676], ["Se", 0.0062, 0.1664, 0.0046], ["Se", 0.006, 0.1667, 0.1304], ["W", 0.5071, 0.8335, 0.0683], ["Se", 0.1733, 0.4997, 0.0052], ["Se", 0.1719, 0.499, 0.1286], ["W", 0.5064, 0.333, 0.0691], ["Se", 0.1762, 0.0027, 0.0064], ["Se", 0.1739, 0.0023, 0.1295], ["W", 0.6731, 0.667, 0.0679], ["Se", 0.3417, 0.3342, 0.0054], ["Se", 0.339, 0.3341, 0.131], ["W", 0.8403, 0.0004, 0.0677], ["Se", 0.5068, 0.6674, 0.0053], ["Se", 0.5065, 0.6664, 0.1305], ["W", 0.674, 0.167, 0.0689], ["Se", 0.3417, 0.8356, 0.0054], ["Se", 0.3391, 0.8328, 0.1307], ["W", 0.8385, 0.498, 0.0676], ["Se", 0.5094, 0.1686, 0.0067], ["Se", 0.5074, 0.1672, 0.132], ["W", 0.0062, 0.8338, 0.0675], ["Se", 0.671, 0.4982, 0.006], ["Se", 0.6741, 0.501, 0.1306], ["W", 0.0048, 0.3314, 0.0674], ["Se", 0.6731, 0.0005, 0.0056], ["Se", 0.674, 0.9994, 0.1309], ["O", 0.3258, 0.0385, 0.5408], ["Al", 0.4971, 0.3809, 0.5651], ["Al", 0.3255, 0.1191, 0.5977], ["Ca", 0.1889, 0.7278, 0.2473], ["Ca", 0.5604, 0.5102, 0.311], ["O", 0.3562, 0.3585, 0.2791], ["O", 0.7925, 0.967, 0.3647], ["O", 0.0738, 0.7232, 0.6484], ["Al", 0.0, 0.7319, 0.5865], ["O", 0.7873, 0.8809, 0.7691], ["O", 0.2038, 0.999, 0.4558], ["O", 0.2169, 0.2707, 0.6785], ["Al", 0.1686, 0.1413, 0.8202], ["O", 0.7479, 0.6368, 0.2537], ["O", 0.5387, 0.3367, 0.845], ["Ca", 0.9692, 0.5318, 0.3616], ["Al", 0.6902, 0.6362, 0.6331], ["Al", 0.9644, 0.5947, 0.4842], ["Al", 0.2888, 0.7062, 0.7536], ["O", 0.9619, 0.0214, 0.6909], ["O", 0.4733, 0.5494, 0.8059], ["Al", 0.499, 0.658, 0.5481], ["O", 0.3518, 0.5325, 0.3413], ["O", 0.0381, 0.489, 0.4948], ["O", 0.7864, 0.3348, 0.85], ["O", 0.9894, 0.6239, 0.2875], ["Al", 0.3012, 0.8332, 0.3585], ["O", 0.6484, 0.0597, 0.6541], ["O", 0.1003, 0.7511, 0.4673], ["O", 0.2959, 0.9473, 0.7175], ["O", 0.2857, 0.4939, 0.4484], ["O", 0.3502, 0.8529, 0.6297], ["O", 0.9158, 0.3769, 0.6703], ["Al", 0.0991, 0.1096, 0.6508], ["O", 0.0073, 0.8262, 0.7598], ["O", 0.6862, 0.4356, 0.3539], ["Al", 0.1978, 0.9301, 0.7709], ["Ca", 0.7004, 0.2891, 0.6163], ["O", 0.3332, 0.272, 0.5868], ["Al", 0.7094, 0.5501, 0.4033], ["Al", 0.2394, 0.527, 0.3855], ["O", 0.4917, 0.126, 0.4554], ["O", 0.8511, 0.7182, 0.6113], ["O", 0.1861, 0.6551, 0.8991], ["Al", 0.543, 0.4458, 0.7965], ["Al", 0.0459, 0.5573, 0.6757], ["O", 0.3921, 0.087, 0.9098], ["Al", 0.3002, 0.4753, 0.8244], ["O", 0.3238, 0.2645, 0.4482], ["Al", 0.2521, 0.6982, 0.5945], ["O", 0.5577, 0.0216, 0.55], ["Al", 0.2225, 0.8835, 0.6604], ["O", 0.0253, 0.8665, 0.542], ["Al", 0.8262, 0.9571, 0.8295], ["Al", 0.9619, 0.9556, 0.7504], ["O", 0.5897, 0.7887, 0.5043], ["O", 0.2613, 0.4272, 0.8871], ["O", 0.5611, 0.5181, 0.432], ["O", 0.0651, 0.3907, 0.3985], ["O", 0.6542, 0.6028, 0.6974], ["O", 0.1825, 0.0123, 0.6349], ["Al", 0.498, 0.1261, 0.5208], ["O", 0.5918, 0.4518, 0.6218], ["O", 0.4661, 0.127, 0.6266], ["O", 0.8784, 0.2901, 0.5672], ["O", 0.5737, 0.292, 0.5423], ["Al", 0.0801, 0.8519, 0.4243], ["O", 0.8247, 0.8186, 0.8682], ["O", 0.2562, 0.5603, 0.2444], ["Al", 0.7311, 0.1793, 0.8208], ["O", 0.0549, 0.254, 0.4988], ["O", 0.1106, 0.2902, 0.2956], ["Al", 0.2641, 0.4454, 0.2867], ["O", 0.935, 0.5459, 0.7333], ["O", 0.2081, 0.6561, 0.3682], ["O", 0.1805, 0.1526, 0.8888], ["O", 0.4593, 0.8085, 0.7445], ["O", 0.0507, 0.819, 0.2246], ["O", 0.9789, 0.6483, 0.834], ["Al", 0.4087, 0.4375, 0.4613], ["O", 0.4652, 0.4916, 0.5268], ["O", 0.4513, 0.8962, 0.3922], ["O", 0.268, 0.0487, 0.8277], ["Al", 0.1784, 0.8919, 0.5156], ["O", 0.6863, 0.1795, 0.3705], ["O", 0.8459, 0.3452, 0.3048], ["O", 0.1291, 0.1118, 0.3583], ["Ca", 0.8581, 0.1465, 0.6807], ["O", 0.2199, 0.7905, 0.7925], ["O", 0.8141, 0.0215, 0.5394], ["O", 0.8563, 0.5672, 0.4338], ["Al", 0.1253, 0.969, 0.3297], ["Al", 0.4573, 0.1517, 0.8506], ["O", 0.728, 0.5367, 0.795], ["O", 0.2288, 0.577, 0.8054], ["Al", 0.6546, 0.9662, 0.5132], ["O", 0.2422, 0.31, 0.7951], ["Ca", 0.5265, 0.0271, 0.7328], ["O", 0.3473, 0.6288, 0.5725], ["Ca", 0.588, 0.722, 0.7478], ["Al", 0.6741, 0.2875, 0.3274], ["O", 0.4592, 0.355, 0.7381], ["O", 0.0801, 0.8591, 0.9021], ["Al", 0.9446, 0.1834, 0.5521], ["O", 0.9543, 0.8596, 0.3117], ["Al", 0.2786, 0.2599, 0.7357], ["Ca", 0.8139, 0.8283, 0.5466], ["O", 0.785, 0.5772, 0.9002], ["O", 0.9477, 0.8821, 0.4193], ["Al", 0.984, 0.4615, 0.5598], ["Al", 0.3552, 0.1369, 0.4276], ["O", 0.6716, 0.3422, 0.698], ["O", 0.5472, 0.2125, 0.283], ["O", 0.1508, 0.8532, 0.3664], ["O", 0.1068, 0.5311, 0.6075], ["O", 0.7872, 0.2174, 0.7553], ["O", 0.379, 0.1031, 0.3664], ["O", 0.1724, 0.7659, 0.5581], ["O", 0.997, 0.0426, 0.8119], ["O", 0.72, 0.6881, 0.3667], ["O", 0.9137, 0.5691, 0.5496], ["Al", 0.1438, 0.6587, 0.8373], ["Al", 0.394, 0.0808, 0.3011], ["Al", 0.9228, 0.7239, 0.2699], ["Al", 0.5075, 0.9988, 0.6162], ["O", 0.1796, 0.0856, 0.7515], ["O", 0.0361, 0.1791, 0.605], ["Al", 0.9056, 0.647, 0.7745], ["O", 0.6166, 0.705, 0.5961], ["O", 0.6639, 0.021, 0.4531], ["O", 0.7615, 0.0561, 0.8457], ["O", 0.204, 0.613, 0.701], ["Al", 0.104, 0.3995, 0.4637], ["O", 0.5512, 0.108, 0.8126], ["Al", 0.8511, 0.8553, 0.3634], ["Al", 0.2213, 0.0166, 0.8984], ["Ca", 0.8974, 0.1897, 0.3439], ["O", 0.2353, 0.0736, 0.2807], ["Al", 0.5706, 0.063, 0.4123], ["Al", 0.9255, 0.7291, 0.8823], ["Ca", 0.601, 0.8176, 0.4102], ["Al", 0.7305, 0.447, 0.8562], ["Al", 0.2121, 0.2121, 0.303], ["Ca", 0.0839, 0.1135, 0.4427], ["Al", 0.8211, 0.3679, 0.7248], ["Ca", 0.2309, 0.4021, 0.6124], ["Al", 0.5851, 0.4266, 0.6903], ["O", 0.3358, 0.9021, 0.2964], ["H", 0.0814, 0.9127, 0.2182], ["H", 0.2315, 0.5228, 0.2107], ["H", 0.7292, 0.6036, 0.2195], ["H", 0.8819, 0.412, 0.2783], ["H", 0.163, 0.7056, 0.9219], ["H", 0.214, 0.2434, 0.9025], ["H", 0.2379, 0.4837, 0.9066], ["H", 0.7361, 0.7469, 0.8782]]}, "structure_after_r2scan": {"lattice_angstrom": [[11.424, 0.0, 0.0], [-5.712, 9.894, 0.0], [0.0, 0.0, 26.596]], "sites_fractional": [["W", 0.1849, 0.6581, 0.0675], ["Se", 0.8497, 0.3224, 0.0051], ["Se", 0.8524, 0.3237, 0.1318], ["W", 0.3551, 0.9922, 0.0688], ["Se", 0.0159, 0.6558, 0.0054], ["Se", 0.0179, 0.6558, 0.1305], ["W", 0.1854, 0.1602, 0.0682], ["Se", 0.8513, 0.8228, 0.0052], ["Se", 0.8521, 0.8237, 0.1311], ["W", 0.3535, 0.4901, 0.0679], ["Se", 0.0173, 0.1564, 0.0049], ["Se", 0.0176, 0.1568, 0.1311], ["W", 0.5178, 0.8227, 0.0686], ["Se", 0.1847, 0.4897, 0.0055], ["Se", 0.1841, 0.4891, 0.1288], ["W", 0.517, 0.3218, 0.0696], ["Se", 0.1874, 0.9926, 0.0069], ["Se", 0.186, 0.9928, 0.1299], ["W", 0.6849, 0.6571, 0.0684], ["Se", 0.3538, 0.324, 0.0052], ["Se", 0.3507, 0.3241, 0.1319], ["W", 0.8519, 0.9898, 0.0682], ["Se", 0.5192, 0.6576, 0.0051], ["Se", 0.5182, 0.6563, 0.1313], ["W", 0.6854, 0.1576, 0.0694], ["Se", 0.3533, 0.8257, 0.0053], ["Se", 0.3507, 0.823, 0.1314], ["W", 0.8512, 0.4885, 0.0684], ["Se", 0.5211, 0.1585, 0.0063], ["Se", 0.519, 0.1566, 0.1328], ["W", 0.0175, 0.823, 0.0682], ["Se", 0.6825, 0.4875, 0.0065], ["Se", 0.6852, 0.4903, 0.1314], ["W", 0.0157, 0.3214, 0.0678], ["Se", 0.6846, 0.9905, 0.0059], ["Se", 0.6853, 0.9892, 0.1314], ["O", 0.3241, 0.0399, 0.5403], ["Al", 0.4953, 0.3828, 0.5642], ["Al", 0.324, 0.1205, 0.5973], ["Ca", 0.1862, 0.7313, 0.2477], ["Ca", 0.5595, 0.5131, 0.3108], ["O", 0.3534, 0.3623, 0.2798], ["O", 0.7863, 0.9667, 0.3635], ["O", 0.0715, 0.7249, 0.6486], ["Al", 0.9978, 0.734, 0.5868], ["O", 0.7859, 0.8851, 0.7687], ["O", 0.2, 0.0007, 0.4559], ["O", 0.2137, 0.2721, 0.6778], ["Al", 0.1669, 0.1435, 0.8202], ["O", 0.7455, 0.6406, 0.2544], ["O", 0.5356, 0.3391, 0.8444], ["Ca", 0.9643, 0.532, 0.361], ["Al", 0.6871, 0.6389, 0.6325], ["Al", 0.9615, 0.5961, 0.4844], ["Al", 0.2865, 0.709, 0.7545], ["O", 0.96, 0.0239, 0.6908], ["O", 0.4697, 0.5514, 0.8051], ["Al", 0.4962, 0.6598, 0.547], ["O", 0.3505, 0.5379, 0.342], ["O", 0.0355, 0.491, 0.4952], ["O", 0.7826, 0.3376, 0.8494], ["O", 0.9865, 0.6262, 0.2874], ["Al", 0.2962, 0.836, 0.3584], ["O", 0.6469, 0.0613, 0.6538], ["O", 0.0972, 0.7529, 0.4677], ["O", 0.294, 0.9482, 0.7177], ["O", 0.2838, 0.4975, 0.4487], ["O", 0.3482, 0.8543, 0.6296], ["O", 0.913, 0.3798, 0.6701], ["Al", 0.0965, 0.1105, 0.6505], ["O", 0.0052, 0.8284, 0.7601], ["O", 0.6886, 0.4396, 0.3528], ["Al", 0.1958, 0.9319, 0.771], ["Ca", 0.6976, 0.29, 0.616], ["O", 0.3316, 0.2732, 0.586], ["Al", 0.7066, 0.5504, 0.4029], ["Al", 0.2366, 0.5309, 0.3859], ["O", 0.4881, 0.1275, 0.4544], ["O", 0.8489, 0.7203, 0.6117], ["O", 0.1823, 0.6541, 0.8997], ["Al", 0.54, 0.4483, 0.7961], ["Al", 0.0441, 0.5593, 0.676], ["O", 0.3899, 0.0913, 0.91], ["Al", 0.2975, 0.4774, 0.8243], ["O", 0.3177, 0.2652, 0.4487], ["Al", 0.2499, 0.6997, 0.5941], ["O", 0.5561, 0.0236, 0.5495], ["Al", 0.2205, 0.8844, 0.6606], ["O", 0.0227, 0.8681, 0.5421], ["Al", 0.8249, 0.9605, 0.8295], ["Al", 0.9609, 0.9586, 0.7503], ["O", 0.5856, 0.7902, 0.503], ["O", 0.2603, 0.4287, 0.8869], ["O", 0.5565, 0.5124, 0.431], ["O", 0.0631, 0.3937, 0.399], ["O", 0.6478, 0.6044, 0.6967], ["O", 0.1812, 0.0139, 0.6348], ["Al", 0.496, 0.1276, 0.5199], ["O", 0.589, 0.4542, 0.6211], ["O", 0.4645, 0.128, 0.6262], ["O", 0.8752, 0.2911, 0.5672], ["O", 0.5712, 0.2931, 0.5417], ["Al", 0.0752, 0.8529, 0.4249], ["O", 0.8224, 0.8216, 0.868], ["O", 0.2575, 0.5686, 0.2453], ["Al", 0.7284, 0.1821, 0.8205], ["O", 0.0538, 0.2574, 0.4996], ["O", 0.1085, 0.2974, 0.2954], ["Al", 0.2635, 0.4516, 0.2871], ["O", 0.9326, 0.5482, 0.7335], ["O", 0.2042, 0.659, 0.3681], ["O", 0.1773, 0.1533, 0.8888], ["O", 0.4571, 0.8115, 0.7459], ["O", 0.0489, 0.8233, 0.2245], ["O", 0.976, 0.6505, 0.8343], ["Al", 0.405, 0.4384, 0.4608], ["O", 0.4627, 0.4933, 0.5261], ["O", 0.4477, 0.901, 0.3915], ["O", 0.265, 0.05, 0.8277], ["Al", 0.1759, 0.8935, 0.5157], ["O", 0.6835, 0.1821, 0.3698], ["O", 0.8441, 0.346, 0.3037], ["O", 0.1208, 0.1159, 0.3577], ["Ca", 0.8574, 0.1503, 0.6809], ["O", 0.2168, 0.7923, 0.7933], ["O", 0.8122, 0.0225, 0.538], ["O", 0.8536, 0.5697, 0.4341], ["Al", 0.1221, 0.974, 0.3306], ["Al", 0.4554, 0.1545, 0.8508], ["O", 0.7252, 0.5401, 0.7949], ["O", 0.2256, 0.5788, 0.8057], ["Al", 0.6522, 0.9676, 0.5123], ["O", 0.2396, 0.3119, 0.7948], ["Ca", 0.5251, 0.0289, 0.7327], ["O", 0.3448, 0.6303, 0.5719], ["Ca", 0.5861, 0.7256, 0.7483], ["Al", 0.673, 0.2901, 0.3262], ["O", 0.4563, 0.357, 0.7377], ["O", 0.0774, 0.8608, 0.9027], ["Al", 0.9408, 0.1843, 0.5521], ["O", 0.9517, 0.862, 0.3121], ["Al", 0.2756, 0.2617, 0.7353], ["Ca", 0.8124, 0.8294, 0.5459], ["O", 0.7821, 0.5799, 0.9003], ["O", 0.944, 0.885, 0.4191], ["Al", 0.9814, 0.4628, 0.5602], ["Al", 0.3508, 0.1391, 0.4276], ["O", 0.6692, 0.3454, 0.6974], ["O", 0.5434, 0.2154, 0.2829], ["O", 0.1468, 0.8566, 0.3669], ["O", 0.1047, 0.5329, 0.6077], ["O", 0.7839, 0.2197, 0.7548], ["O", 0.3691, 0.1086, 0.3655], ["O", 0.1697, 0.7678, 0.5584], ["O", 0.9953, 0.0452, 0.8117], ["O", 0.7163, 0.6891, 0.3671], ["O", 0.9111, 0.5705, 0.5502], ["Al", 0.1409, 0.6605, 0.838], ["Al", 0.3888, 0.0855, 0.301], ["Al", 0.9209, 0.7272, 0.2697], ["Al", 0.5058, 0.9998, 0.6159], ["O", 0.1773, 0.0875, 0.7513], ["O", 0.0329, 0.1795, 0.6048], ["Al", 0.9035, 0.6495, 0.7747], ["O", 0.615, 0.7075, 0.5946], ["O", 0.6613, 0.0231, 0.4524], ["O", 0.7598, 0.0596, 0.8451], ["O", 0.2022, 0.6167, 0.7016], ["Al", 0.1022, 0.4024, 0.4642], ["O", 0.5482, 0.1101, 0.8124], ["Al", 0.8467, 0.8565, 0.3632], ["Al", 0.219, 0.0185, 0.8984], ["Ca", 0.8949, 0.1892, 0.3425], ["O", 0.2292, 0.0773, 0.2807], ["Al", 0.5691, 0.0663, 0.4119], ["Al", 0.9226, 0.7319, 0.8824], ["Ca", 0.5962, 0.8204, 0.4087], ["Al", 0.7277, 0.4503, 0.8561], ["Al", 0.207, 0.2164, 0.3027], ["Ca", 0.0804, 0.1161, 0.4429], ["Al", 0.8182, 0.3707, 0.7246], ["Ca", 0.2282, 0.401, 0.6103], ["Al", 0.5815, 0.4285, 0.6895], ["O", 0.3308, 0.9068, 0.2966], ["H", 0.0869, 0.9198, 0.2231], ["H", 0.2357, 0.5329, 0.2113], ["H", 0.7251, 0.6063, 0.2205], ["H", 0.8814, 0.4124, 0.277], ["H", 0.1601, 0.7047, 0.9228], ["H", 0.2094, 0.244, 0.9025], ["H", 0.2331, 0.4825, 0.9063], ["H", 0.7336, 0.7522, 0.879]]}, "definitions": "The barrier for holes is the channel's valence edge less the insulator's, and that for electrons is the insulator's conduction edge less the channel's. By our own rule, the glass's valence edge passes over one filled level for every 20 anions, which in oxides usually puts it 0.2 to 0.7 eV under the highest, and with nitrogen can put it further. Its conduction edge passes over up to as many empty levels that are spread over fewer than ten atoms.", "run_times": ["r²SCAN and HSE06 on the channel in our DFT code, 2 runs (3 to 12 atoms): 24 to 45 s each on 16 vCPUs (AMD EPYC, Intel Xeon).", "melt, quench and vibrations of the glass with PET-MAD, 6 runs (120 atoms): 2,624 to 3,227 s each on 4 vCPUs (AMD EPYC).", "r²SCAN relaxation of the glass in our DFT code, 6 runs (120 atoms): 98 to 275 s each on 16 vCPUs (AMD EPYC).", "levels of the glass in our DFT code, once with HSE06 and twice with dielectric-dependent PBE0, 6 runs (120 atoms): 168 to 495 s each on 16 vCPUs (AMD EPYC, Intel Xeon).", "melt and quench of the film with PET-MAD, 16 runs (156 atoms): 1,001 to 3,223 s each on 4 vCPUs (AMD EPYC, Intel Xeon).", "relaxation of the sheet on the film with PET-MAD and D3, 16 runs (192 atoms): 408 to 915 s each on 4 vCPUs (AMD EPYC, Intel Xeon).", "r²SCAN+rVV10 relaxation of the stack in our DFT code, 16 runs (192 atoms): 63 to 142 s each on 16 vCPUs (AMD EPYC, Intel Xeon)."]}